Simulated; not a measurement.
{"molecule": "OsCl3", "what": "The cross section and rate for the ionisation of osmium trichloride by electrons, with its polarisability, in the gas", "formula": "Cl3Os", "about": "Each species is calculated as one molecule in vacuum, in its lowest form found. Molecules are chosen to fill series, and some have never been made.", "series": ["The ions of MCl3, in the gas", "The ions of OsX3, in the gas", "The ions of OsClₙ, in the gas"], "method": {"structure": "The lowest form found of the neutral, a quartet, from starts that the learned potential OrbMol-v2 proposed. It was relaxed in ωB97X-D3(BJ), in PySCF.", "cross_section": "The binary-encounter-Bethe (BEB) model of Kim and Rudd (Phys. Rev. A 50, 3954), a formula with no fitted constant, on the binding and kinetic energies of Hartree–Fock orbitals from PySCF 2.15.1. Those are in def2-TZVP. The level with the largest share (98%) of the orbital that ωB97X-D3(BJ)'s ion lacks is moved to ωB97M-V's vertical ionisation energy, as is any that lies above that, and the others keep Hartree–Fock's energies, which are often too deep. The rates depend strongly on those levels, so they're rougher than the peak. It's the total over all the ions that a collision gives, but leaves out excitation followed by autoionisation. Orbitals of like energies are listed together. Atoms beyond Ne have that basis uncontracted, and SBKJC core potentials, after Huo and Kim (Chem. Phys. Lett. 319, 576). Ionisation from those cores is left out.", "on_G₀W₀'s_levels": "The same sum, on ωB97X-D3(BJ)'s orbitals in that basis, with their binding energies from PySCF's G₀W₀ (density-fitted, by analytic continuation), and with no level moved. Each estimates a band of the photoelectron spectrum, without spin–orbit coupling, though beyond about 20 eV a real band often breaks up into satellites. Levels that DFT puts deeper than 40 eV only keep DFT's energies, and are marked so. A level's make-up is Löwdin's, in the free atoms' orbitals. Each spin has levels of its own, which only roughly stand for the ion's multiplets.", "dipole_and_polarisability": "ωB97M-V without its VV10 term, in PySCF, with all electrons in x2c-TZVPPall and diffuse functions. The polarisability is the electronic part alone, from the dipole in small static fields."}, "checks_against_measurements": ["On 1 measured peak cross section of a transition metal's compound, BEB on Hartree–Fock's levels is off by 0.30 Å² (2.0%), but that is too few to judge. BEB on G₀W₀'s levels is off by 9.7%.", "The rates, and the cross sections away from the peak, aren't checked.", "On 23 measured first photoelectron bands of transition metals' compounds (mostly closed shells), G₀W₀ is off by a mean of 0.25 eV (2.6%) and at most 0.7 eV, which passes the limit of 5% that was set beforehand. Their deeper levels aren't checked.", "On 16 measured polarisabilities (of hydrides, halides, three metallocenes and OsO4), ωB97M-V is off by a mean of 0.31 Å³ (3.6%), which passes the limit of 6% that was set beforehand, as do its trends. It had no case like this one, so this counts as unchecked."], "vertical_ionisation_energy_eV": {"ωB97M-V": 9.47, "PBE0-D3(BJ)": 9.2, "r²SCAN-D4": 9.1, "B2GP-PLYP-D3(BJ)": 9.26, "CCSD(T)": 9.32}, "Hartree–Fock_orbitals_[binding_eV,kinetic_eV,electrons]": [[11.1, 45.0, 1, "moved to the ionisation energy"], [11.3, 41.3, 1], [11.8, 39.0, 1], [12.3, 37.1, 1], [12.5, 24.4, 1], [12.7, 44.1, 1], [13.0, 23.7, 2], [13.4, 22.6, 2], [13.7, 22.8, 3], [14.1, 24.7, 2], [14.7, 24.9, 1], [15.7, 30.0, 1], [16.1, 34.4, 1], [16.2, 27.4, 1], [16.6, 44.4, 2], [17.0, 30.5, 1], [18.1, 43.3, 1], [29.8, 16.2, 3], [30.3, 15.6, 3], [62.5, 57.0, 3], [68.1, 56.2, 3], [108.4, 43.1, 1], [112.4, 42.3, 1]], "BEB_cross_section_Å²": {"10 eV": 0.0312, "12 eV": 0.195, "15 eV": 1.4, "20 eV": 4.63, "30 eV": 9.04, "50 eV": 12.7, "70 eV": 13.4, "100 eV": 13.0, "200 eV": 10.3, "500 eV": 6.06, "1000 eV": 3.67}, "its_peak": {"eV": 74, "Å²": 13.4}, "BEB_rate_coefficient_for_Maxwellian_electrons_m³_per_s": {"kT = 2 eV": {"value": 2.1e-16, "with_the_methods'_highest_and_lowest_ionisation_energies": [2.1e-16, 2.3e-16]}, "kT = 3 eV": {"value": 2.1e-15, "with_the_methods'_highest_and_lowest_ionisation_energies": [2.1e-15, 2.2e-15]}, "kT = 5 eV": {"value": 1.6e-14, "with_the_methods'_highest_and_lowest_ionisation_energies": [1.6e-14, 1.6e-14]}, "kT = 10 eV": {"value": 8.9e-14, "with_the_methods'_highest_and_lowest_ionisation_energies": [8.9e-14, 9e-14]}}, "on_G₀W₀'s_levels": {"G₀W₀_levels_[binding_eV,kinetic_eV,electrons,make-up]": [[9.2, 44.4, 1, "77% Os 5d"], [9.5, 46.0, 1, "58% Cl 3p, 40% Os 5d"], [10.0, 45.8, 1, "53% Cl 3p, 46% Os 5d"], [10.3, 45.7, 1, "75% Os 5d"], [10.5, 45.3, 1, "50% Cl 3p, 49% Os 5d"], [11.8, 24.8, 1, "100% Cl 3p"], [12.2, 22.8, 1, "96% Cl 3p"], [12.2, 25.2, 1, "99% Cl 3p"], [12.4, 22.7, 1, "96% Cl 3p"], [12.8, 23.8, 4, "90% Cl 3p"], [13.0, 25.3, 1, "97% Cl 3p"], [13.3, 25.1, 1, "98% Cl 3p"], [13.8, 26.9, 1, "69% Cl 3p, 29% Os 5d"], [13.8, 34.7, 1, "51% Cl 3p, 48% Os 5d"], [13.8, 34.9, 1, "53% Os 5d, 47% Cl 3p"], [14.7, 29.2, 2, "70% Cl 3p"], [15.0, 31.5, 1, "65% Cl 3p, 25% Os 5d"], [15.0, 36.2, 1, "56% Os 5d, 41% Cl 3p"], [15.4, 29.9, 1, "64% Cl 3p, 24% Os 5d"], [25.2, 16.3, 3, "95% Cl 3s"], [25.8, 15.7, 3, "86% Cl 3s"], [56.9, 57.0, 2, "99% Os 5p", "DFT's"], [58.1, 56.9, 2, "100% Os 5p", "DFT's"], [59.7, 56.5, 2, "99% Os 5p", "DFT's"], [98.9, 43.6, 2, "99% Os 5s", "DFT's"]], "BEB_cross_section_Å²": {"10 eV": 0.0831, "12 eV": 0.611, "15 eV": 2.6, "20 eV": 6.6, "30 eV": 11.6, "50 eV": 15.4, "70 eV": 16.0, "100 eV": 15.4, "200 eV": 12.0, "500 eV": 6.93, "1000 eV": 4.18}, "its_peak": {"eV": 70, "Å²": 16.0}, "BEB_rate_coefficient_for_Maxwellian_electrons_m³_per_s": {"kT = 2 eV": 4.2e-16, "kT = 3 eV": 3.5e-15, "kT = 5 eV": 2.3e-14, "kT = 10 eV": 1.2e-13}, "agreement": "Its first level, at 9.16 eV, is 3% below ωB97M-V's vertical ionisation energy. Its peak is 19% above that on Hartree–Fock's levels, and its rate at kT = 3 eV is 69% above theirs."}, "in_ωB97M-V": {"dipole_moment_D": 0.43, "mean_polarisability_Å³": 12.6}, "atoms_in_ωB97X-D3(BJ)_Å": "Os 0.000 0.000 0.000; Cl 1.101 -1.908 0.243; Cl -1.915 1.112 0.082; Cl 1.490 1.455 -0.597", "run_times": ["ωB97X-D3(BJ) relaxations of a neutral species, with its vibrations, and its single points in four functionals and with spin–orbit coupling, and its ions at that structure, its Hartree–Fock orbitals and its dipole in small fields, in PySCF (4 atoms): 1,995 s on 4 vCPUs (AMD EPYC).", "ωB97X-D3(BJ) single points of a neutral and its cation, with the neutral's Hartree–Fock orbitals and G0W0 levels, in PySCF (4 atoms): 87 s on 4 vCPUs (AMD EPYC)."]}